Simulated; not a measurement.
{"formula": "C12H10CdCl2N2O6", "space_group": "P2_1/c", "property": "relaxed structure and formation energy", "method": {"name": "r²SCAN+rVV10", "program": "dft", "known_error": "On molecular and organic crystals with hydrogen in our tests, none with a Hubbard U, it put 14 formation energies 0.1 eV per atom below their measured enthalpies, and made volumes 5% too small, on average. Its competing phases and elements may have used any of our builds. Put on one zero, their energies agreed within 0.13 meV per atom in nine of ten, but about one magnetic run in fifty ended in another state."}, "notes": ["The hull is built from a list of measured and predicted phases of these elements, in the same method. Most of those were relaxed by a learned potential and then loosely by DFT, which in a few left the potential's cell as it was.", "The formation energy leaves out zero-point energy, which matters with so much hydrogen.", "An organic compound can lie far above the hull and still keep, since its bonds change only over high barriers.", "The groups are judged by their atoms' distances, and leave out bonds to metals.", "A label such as H1 counts that element's sites, in the structure's order.", "The formation energy is relative to N₂ molecules, H₂ molecules, hcp Cd, graphite, O₂ molecules and Cl₂ molecules.", "Our list of phases has no other structure of this formula, so none was compared.", "The gap in r²SCAN+rVV10 is typically 20 to 30% too narrow, by our tests."], "structure": {"cell": {"a": 5.531, "b": 9.171, "c": 15.046, "beta": 104.8}, "sites": [["N", "4e", 0.1755, 0.1924, 0.1003], ["H", "4e", 0.0585, 0.6374, 0.3179], ["H", "4e", 0.2787, 0.6976, 0.6031], ["H", "4e", 0.4161, -0.0074, 0.771], ["H", "4e", 0.4246, 0.2343, 0.5272], ["H", "4e", 0.5054, 0.6138, 0.5793], ["Cd", "2a", 0, 0, 0], ["C", "4e", 0.0591, 0.1682, 0.8192], ["C", "4e", 0.085, 0.2122, 0.1735], ["C", "4e", 0.1684, 0.178, 0.7377], ["C", "4e", 0.3504, 0.2157, 0.5863], ["C", "4e", 0.3485, 0.0814, 0.7237], ["C", "4e", 0.4372, 0.1011, 0.6462], ["O", "4e", 0.1331, 0.7402, 0.683], ["O", "4e", 0.174, 0.086, 0.8852], ["O", "4e", 0.3356, 0.6506, 0.5524], ["Cl", "4e", 0.338, 0.0138, 0.3758]], "relaxed_in": "r²SCAN+rVV10", "before_relaxation": {"source": "a measured one from the Crystallography Open Database", "space_group": "P2_1/c", "cell": {"a": 5.674, "b": 9.26, "c": 15.044, "beta": 104.33}, "sites": [["N", "4e", 0.1635, 0.1915, 0.1008], ["H", "4e", 0.0429, 0.6492, 0.3153], ["H", "4e", 0.2854, 0.6901, 0.5893], ["H", "4e", 0.3931, 0.0114, 0.7653], ["H", "4e", 0.3948, 0.2294, 0.5357], ["H", "4e", 0.4816, 0.6079, 0.5711], ["Cd", "2a", 0, 0, 0], ["C", "4e", 0.0566, 0.1707, 0.8224], ["C", "4e", 0.0778, 0.2111, 0.1753], ["C", "4e", 0.1602, 0.1807, 0.7392], ["C", "4e", 0.3333, 0.2172, 0.5871], ["C", "4e", 0.3347, 0.086, 0.7244], ["C", "4e", 0.4199, 0.1056, 0.6468], ["O", "4e", 0.128, 0.742, 0.6781], ["O", "4e", 0.1678, 0.0888, 0.8867], ["O", "4e", 0.3386, 0.6409, 0.5506], ["Cl", "4e", 0.3585, 0.0077, 0.3754]]}}, "values": {"formation_energy_eV_per_atom": -0.471, "energy_above_hull_meV_per_atom": 245, "cohesive_energy_eV_per_atom": 4.91, "band_gap_eV": 3.6, "gap_is_direct": true, "least_direct_gap_eV": 3.6, "density_g_per_cm3": 2.08, "volume_Å3_per_atom": 11.18, "magnetic_order": "none", "covalent_groups_of_non_metals_per_formula_unit": {"C6H3ClNO2": 2, "H2O": 2}, "dimensions_of_bonding": 2, "is_polar": false, "nearest_neighbours_Å": {"H–O": 0.98, "H–C": 1.08, "C–O": 1.24, "N–C": 1.33, "C–C": 1.39, "C–Cl": 1.73, "Cd–O": 2.29}, "neighbours": {"N": "2 C at 1.33 and 1.34 Å (119° apart) and 1 Cd at 2.36 Å", "H1, H3 and H4": "1 C at 1.08 Å", "H2 and H5": "1 O at 0.98 to 0.99 Å, facing 1 O at 1.66 to 1.73 Å (O–H···O 165 to 166°)", "Cd": "4 O (2 at 2.29 and 2 at 2.32 Å) and 2 N at 2.36 Å [CdO₄N₂ octahedron, angles 86 to 94°]", "C1": "2 O at 1.24 and 1.28 Å (126° apart) and 1 C at 1.50 Å", "C2 and C4": "1 H at 1.08 Å, 1 N at 1.33 to 1.34 Å and 1 C at 1.39 Å (N–C–C 121 to 123°)", "C3": "3 C (2 at 1.39 and 1 at 1.50 Å)", "C5": "1 H at 1.08 Å and 2 C at 1.39 Å (C–C–C 118°)", "C6": "2 C at 1.39 Å (120° apart) and 1 Cl at 1.73 Å", "O1": "1 C at 1.24 Å", "O2": "1 C at 1.28 Å and 1 Cd at 2.32 Å (C–O–Cd 124°)", "O3": "2 H at 0.98 and 0.99 Å (107° apart) and 1 Cd at 2.29 Å", "Cl": "1 C at 1.73 Å"}, "lowest_mixture_of_other_formulas": [{"formula": "NH4HCO3", "space_group": "Pccn", "share_of_atoms": 0.404, "formation_energy_eV_per_atom": -0.965, "structure_is_from": "the Materials Project"}, {"formula": "C", "share_of_atoms": 0.303}, {"formula": "NH4CdCl3", "space_group": "Pnma", "share_of_atoms": 0.182, "formation_energy_eV_per_atom": -0.954, "structure_is_from": "the Materials Project"}, {"formula": "CdCO3", "space_group": "R-3c", "share_of_atoms": 0.051, "formation_energy_eV_per_atom": -1.547, "structure_is_from": "the Materials Project"}, {"formula": "CO2", "space_group": "Pa-3", "share_of_atoms": 0.03, "formation_energy_eV_per_atom": -1.384, "structure_is_from": "the Materials Project"}, {"formula": "H2O", "space_group": "R-3", "share_of_atoms": 0.03, "formation_energy_eV_per_atom": -1.067, "structure_is_from": "the Materials Project"}], "energy_above_that_mixture_meV_per_atom": 245}, "measured": ["Measured at an unlisted temperature: a = 5.674 Å, b = 9.260 Å, c = 15.044 Å and β = 104.33° (Li et al., CrystEngComm, 2013; COD 7238847). The relaxed volume is 3.6% smaller. In the measured cell, the relaxed fractional coordinates put every atom but H within 0.14 Å of its measured place, and every H within 0.24 Å. A measured place of H is often rough, above all where it was found with X-rays, which hardly see H and put it too near the atom that it is bonded to."], "notes_on_the_results": {"notes": ["DFT reaches this structure both by itself and after a learned potential has taken the relaxation's first steps. No distortion of lower symmetry was looked for, except any that an order of spins or orbitals brings, so the crystal may be unstable against one.", "The strongest bonds, judged by their lengths, form layers, and the shortest contact between those is H–O at 1.73 Å. Between atoms other than H it is O–O at 2.70 Å.", "No moments survive from a start with parallel spins.", "The band gap is direct, at the zone-boundary point k = (0.5, 0, 0). Here k is in the reciprocal axes of the conventional cell."]}, "run_times": {"relaxation_and_ground_state": ["The learned potential PET-MAD, first guess at the structure, which DFT may not use (66 atoms): 34 s on 4 vCPUs (AMD EPYC).", "r²SCAN+rVV10 single point, 2 runs (66 atoms, 16 k-points, spin-polarised): 21 to 22 s each on 16 vCPUs (AMD EPYC).", "r²SCAN+rVV10 relaxation, 4 runs (66 atoms): from 14 s (60 k-points, 2 steps) to 97 s (16 k-points, 13 steps) on 16 vCPUs, summing to 2.5 min.", "r²SCAN+rVV10 single point with band energies, 2 runs (66 atoms, 16 k-points): 16 s (bands at 20 k-points) and 38 s (bands at 63 k-points) on 16 vCPUs (AMD EPYC).", "Together these used 69 vCPU-minutes."]}}